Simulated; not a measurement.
{"formula": "MgCo4(P2O7)4", "space_group": "P1", "property": "effective masses", "method": {"name": "r²SCAN+U without spin–orbit coupling or phonons, as the bare bands' conductivity masses, averaged over each edge's carriers at 300 K", "program": "The DFT code and BoltzTraP2 26.3.1", "known_error": "Our tests don't cover masses that fail their checks, or that are from a gap under 0.1 eV."}, "notes": ["Carrier masses, by BoltzTraP2 on the DFT code's bands in r²SCAN+U without spin–orbit coupling, whose gap is 0.07 eV. They are averaged over the carriers in all of a band edge's valleys at 300 K, with one relaxation time. Below, k is in the reciprocal axes of the conventional cell. The figures in these notes are only a guide, and aren't given as values.", "These masses can depend strongly on the U, and with the same U two codes differed by a quarter in one of our tests. Real carriers in such a crystal may hop as small polarons, which are left out.", "The remaining notes are on the crystal's structure and ground state.", "In our tests on oxides, the gap in r²SCAN with a U missed measured ones by 0.5 eV on average, and was about as often too wide as too narrow.", "r²SCAN+U can choose the wrong magnetic order, or give one to a crystal that really has none."], "caution": "Some of these results are doubtful; see the notes after them.", "values": {"electron_mass_mₑ": null, "hole_mass_mₑ": null}, "structure": {"cell": {"a": 6.72, "b": 7.9, "c": 9.282, "alpha": 90.02, "beta": 108.95, "gamma": 90.52}, "sites": [["Mg", "1a", -0.0022, -0.0059, -0.0009], ["Co", "1a", 0.448, 0.8921, 0.5337], ["Co", "1a", 0.4566, 0.845, 0.0348], ["Co", "1a", 0.889, 0.3495, 0.5404], ["Co", "1a", 0.8864, 0.3914, 0.047], ["P", "1a", 0.1006, 0.1382, 0.3384], ["P", "1a", 0.1198, 0.5795, 0.8375], ["P", "1a", 0.2277, 0.6651, 0.2489], ["P", "1a", 0.234, 0.0764, 0.7446], ["P", "1a", 0.6412, 0.5381, 0.2429], ["P", "1a", 0.6393, 0.2026, 0.7389], ["P", "1a", 0.696, 0.0213, 0.3378], ["P", "1a", 0.7132, 0.7087, 0.8272], ["O", "1a", 0.0263, 0.1631, 0.6833], ["O", "1a", 0.0287, 0.5627, 0.2036], ["O", "1a", 0.0493, 0.176, 0.168], ["O", "1a", 0.0866, 0.2899, 0.4316], ["O", "1a", 0.0899, 0.5108, 0.6818], ["O", "1a", 0.0984, 0.449, 0.9514], ["O", "1a", 0.2218, 0.8093, 0.1343], ["O", "1a", 0.2479, 0.0135, 0.9062], ["O", "1a", 0.2644, 0.9293, 0.6486], ["O", "1a", 0.2681, 0.7304, 0.4108], ["O", "1a", 0.3155, 0.0544, 0.3933], ["O", "1a", 0.3315, 0.6768, 0.8963], ["O", "1a", 0.4039, 0.532, 0.2425], ["O", "1a", 0.4134, 0.2174, 0.7598], ["O", "1a", 0.5717, 0.7142, 0.6617], ["O", "1a", 0.5671, 0.0222, 0.1652], ["O", "1a", 0.643, 0.0331, 0.6599], ["O", "1a", 0.6391, 0.8721, 0.4216], ["O", "1a", 0.6634, 0.7082, 0.1704], ["O", "1a", 0.6793, 0.3494, 0.6483], ["O", "1a", 0.6741, 0.3913, 0.1458], ["O", "1a", 0.6819, 0.1961, 0.3968], ["O", "1a", 0.6948, 0.5387, 0.8933], ["O", "1a", 0.7021, 0.8607, 0.9277], ["O", "1a", 0.7812, 0.5321, 0.4074], ["O", "1a", 0.7983, 0.194, 0.9003], ["O", "1a", 0.9355, -0.008, 0.3474], ["O", "1a", 0.9539, 0.7302, 0.8278]], "relaxed_in": "r²SCAN+U (U = 2.3 eV on Co)", "starting_structure": "a calculated one from the Materials Project"}, "ground_state": {"method": "r²SCAN+U", "program": "dft", "energy_above_hull_meV_per_atom": 106, "magnetic_order": "ferrimagnetic", "kind_of_order_is_decided_in_this_method": false}, "notes_on_the_results": {"notes": ["Electrons, whose edge lies at the zone-boundary point k = (0.5, 0, 0): 0.43 mₑ at 6° from [101], 4.92 at 6° from b and 13.7 at 18° from [10−1], with a harmonic mean of 1.16. Their density-of-states mass, that of one band with both spins which would hold as many carriers as all their valleys do, is 1.34 mₑ. At the edge's own wavevector, the next band of its spin lies 1.26 eV higher. Among the states within 0.1 eV of the edge, that vertical distance falls to about 1.15 eV. The other spin's edge lies about 1.15 eV higher.", "Holes, whose edge lies at the zone-boundary point k = (−0.5, 0.5, 0.5): 5.65 mₑ at 22° from the normal to the ac plane, 6.76 at 19° from c and 32.5 at 15° from a, with a harmonic mean of 8.44. Their density-of-states mass, that of one band with both spins which would hold as many carriers as all their valleys do, is 4.92 mₑ. At the edge's own wavevector, the next band of its spin lies 0.19 eV lower. Among the states within 0.1 eV of the edge, that vertical distance falls to about 0.02 eV. The other spin's edge lies about 0.10 eV lower.", "With a gap under 0.1 eV the masses are unsure, since a slight error in the levels could close it, or change a light mass greatly.", "The remaining notes are on the crystal's structure and ground state.", "The magnetic order is undecided, since the lowest states are too close to rank with confidence."]}, "run_times": {"this_property": ["r²SCAN+U single point with band energies, 5 runs (41 atoms, 224 k-points, spin-polarised): from 4.8 min (bands at 61 k-points) to 13 min (bands at 320 k-points) on 16 vCPUs (Intel Xeon), summing to 51 min.", "BoltzTraP2, band interpolation and Boltzmann transport (41 atoms, 14 bands, 577 irreducible k-points): 7 s on 4 vCPUs (AMD EPYC).", "Together these used 14 vCPU-hours."]}}